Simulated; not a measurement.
{"formula": "ZnAl4As4Se", "space_group": "R3m", "property": "Seebeck coefficient against doping and temperature", "of": {"carriers": "holes"}, "method": {"name": "Boltzmann equation at a constant relaxation time, on HSE06's bands with spin–orbit coupling, as our own script fitted them to its levels and r²SCAN's", "program": "The DFT code and BoltzTraP2 26.3.1", "known_error": "In our only tests with gaps over 1 eV in r²SCAN, on three oxides and TiCoSb, whose gaps reach 2.2 eV, it fell short of all 14 measured coefficients, typically by a third. Our checks add no k-points between the lines that a note describes, so a value can occasionally be off by several times what they show, above all where many bands cross near an edge, as in a supercell."}, "notes": ["Each mass is that of one parabolic band with as many holes and the same conductivity or Seebeck coefficient.", "While one sign of carrier conducts, the coefficient depends on how the relaxation time changes with energy, and not on its length. The second set of values has scattering in proportion to the density of states, which in doped crystals missed measurements by more, nearly always falling short, and sometimes had the wrong sign.", "Doping only moves the Fermi level in the static crystal's bands, which is crude at 10²¹ per cm³. Phonon drag and polarons are left out, and whether the crystal can be so doped or so heated isn't calculated.", "The remaining notes are on the crystal's structure and ground state.", "The gap in r²SCAN is typically 20 to 30% too narrow, by our tests."], "caution": "Some of these results are doubtful; see the notes after them.", "structure": {"cell": {"a": 4.014, "c": 49.143}, "sites": [["Zn", "3a", 0, 0, 0], ["Al", "3a", 0, 0, 0.1986], ["Al", "3a", 0, 0, 0.3984], ["Al", "3a", 0, 0, 0.5984], ["Al", "3a", 0, 0, 0.7985], ["As", "3a", 0, 0, 0.0488], ["As", "3a", 0, 0, 0.2489], ["As", "3a", 0, 0, 0.4488], ["As", "3a", 0, 0, 0.8488], ["Se", "3a", 0, 0, 0.6476]], "relaxed_in": "r²SCAN", "starting_structure": "a calculated one, made by putting other elements into a structure from the Materials Project or the Crystallography Open Database and relaxing it with the learned potential PET-OMat"}, "values": {"net_doping_per_cm3": [1e+18, 1e+19, 1e+20, 1e+21], "seebeck_coefficient_microvolt_per_K": {"300 K": [432, 241, 99, 42], "600 K": [551, 356, 184, 83], "900 K": [631, 435, 251, 119]}, "seebeck_coefficient_with_scattering_by_density_of_states_microvolt_per_K": {"300 K": [374, 183, 44, 11], "600 K": [475, 280, 110, 31], "900 K": [543, 346, 164, 52]}, "seebeck_coefficient_by_axis_microvolt_per_K": {"a": {"300 K": [430, 238, 94, 35], "600 K": [545, 349, 177, 73], "900 K": [621, 424, 240, 110]}, "c": {"300 K": [518, 339, 179, 78], "600 K": [661, 463, 268, 126], "900 K": [731, 533, 336, 153]}}, "conductivity_over_relaxation_time_1e18_per_ohm_m_s": {"300 K": [0.044, 0.42, 3.0, 23], "600 K": [0.032, 0.32, 2.8, 23], "900 K": [0.028, 0.28, 2.6, 23]}, "conductivity_over_relaxation_time_by_axis_1e18_per_ohm_m_s": {"a": {"300 K": [0.065, 0.61, 4.2, 28], "600 K": [0.045, 0.45, 3.8, 28], "900 K": [0.038, 0.37, 3.5, 28]}, "c": {"300 K": [0.0032, 0.032, 0.5, 12], "600 K": [0.0055, 0.056, 0.66, 13], "900 K": [0.0077, 0.078, 0.85, 13]}}, "undoped_seebeck_coefficient_microvolt_per_K": {"900 K": -549}, "undoped_seebeck_coefficient_with_scattering_by_density_of_states_microvolt_per_K": {"900 K": -548}, "undoped_seebeck_coefficient_by_axis_microvolt_per_K": {"a": {"900 K": -496}, "c": {"900 K": -831}}, "undoped_conductivity_over_relaxation_time_1e18_per_ohm_m_s": {"900 K": 2e-05}, "undoped_conductivity_over_relaxation_time_by_axis_1e18_per_ohm_m_s": {"a": {"900 K": 2.5e-05}, "c": {"900 K": 9.3e-06}}, "undoped_carriers_of_each_sign_per_cm3": {"900 K": 210000000000000.0}, "fermi_level_below_the_valence_band_top_eV": {"300 K": [-0.07, -0.01, 0.09, 0.34], "600 K": [-0.21, -0.08, 0.06, 0.32], "900 K": [-0.37, -0.19, 0.01, 0.3]}, "conductivity_mass_in_electron_masses": {"300 K": [0.64, 0.67, 0.94, 1.2], "600 K": [0.88, 0.89, 1.0, 1.2], "900 K": [1.0, 1.0, 1.1, 1.2]}, "seebeck_mass_in_electron_masses": {"300 K": [0.62, 0.63, 0.76, 1.4], "600 K": [0.78, 0.79, 0.9, 1.4], "900 K": [0.97, 0.98, 1.1, 1.5]}, "highest_power_factor_over_relaxation_time_1e10_W_per_m_K2_s": {"300 K": 4.1, "600 K": 16, "900 K": 32}, "doping_at_that_power_factor_per_cm3": {"300 K": 1e+21, "600 K": 1e+21, "900 K": 1e+21}, "seebeck_coefficient_at_that_power_factor_microvolt_per_K": {"300 K": 42, "600 K": 83, "900 K": 119}, "with_a_coefficient_of_at_least_100_microvolt_per_K": {"highest_power_factor_over_relaxation_time_1e10_W_per_m_K2_s": {"300 K": 2.9, "600 K": 14}, "doping_at_that_power_factor_per_cm3": {"300 K": 1e+20, "600 K": 6e+20}, "seebeck_coefficient_at_that_power_factor_microvolt_per_K": {"300 K": 100, "600 K": 100}}, "gap_of_these_bands_eV": 2.05}, "ground_state": {"method": "r²SCAN", "program": "dft", "energy_above_hull_meV_per_atom": 4, "magnetic_order": "none"}, "notes_on_the_results": {"notes": ["The bands are r²SCAN's, corrected by a fit to HSE06's own levels at 43 k-points. Near the edges the fit misses a point that is left out of it by about 2 meV, on average.", "The bands have a gap of 2.05 eV, against a gap of 1.74 eV in r²SCAN with spin–orbit coupling.", "The sums count the calculated bands' states within 1.2 eV of the band edges, with BoltzTraP2's limit on the Fermi function's argument (fd._FD_XMAX) set to 60. For the second set, our script finds the mean squared velocity at each energy in bins of 0.005 meV, on up to eight randomly shifted k-meshes.", "BoltzTraP2 interpolated the bands from 1,196 k-points that symmetry leaves distinct, and misses further points near the edges by about 1 meV. The crystal's lattice planes lie up to 16.4 Å apart, so each k-point near a band edge was put on a line of 16 across the zone, at right angles to those planes. As a check, the sums were repeated with lines of half as many, and with a Fourier series that is smoother from one line to the next, each time with other random shifts. That changes the given tables of Seebeck coefficients and conductivities by 2% or less, with a coefficient's size taken as at least 86 μV/K and at most 500.", "The undoped values hang on the gap, and the coefficient above all on the assumption that electrons and holes have the same relaxation time. At 900 K they hold only for a perfect crystal, since a real one's defects can outnumber so few carriers. At 300 and 600 K so few carriers cross the gap that they aren't given.", "The values without an axis are for grains of all orientations side by side. It can conduct under 5% as well along c as it does at best, so the coefficient there is of little use.", "The highest power factor is sought among the dopings of 10¹⁷ to 10²¹ per cm³ that give the coefficient the carriers' own sign, and leave the Fermi level within 0.5 eV of the gap. At 300, 600 and 900 K it is still rising at one of those limits. At 300 and 600 K its coefficient is under 100 μV/K in size, so the carriers' own conduction of heat would leave a poor thermoelectric."]}, "run_times": {"this_property": ["r²SCAN+SOC single point with band energies, 11 runs (10 atoms, 49 k-points): from 17 s (bands at 24 k-points) to 2.0 min (bands at 127 k-points) on 16 vCPUs, summing to 14 min.", "r²SCAN+SOC single point with band energies, 2 runs (10 atoms, 49 k-points, bands at 4 k-points): 26 to 28 s each on 4 vCPUs (AMD EPYC).", "Gaussian-process model of a hybrid's correction to the bands, 3 runs: 2 s each on 4 vCPUs (AMD EPYC), summing to 6 s.", "HSE06+SOC single point with band energies, 2 runs (10 atoms, 16 k-points, light settings): 3.2 min (bands at 17 k-points) and 3.7 min (bands at 22 k-points) on 16 vCPUs (AMD EPYC).", "BoltzTraP2, band interpolation and Boltzmann transport, 3 runs (10 atoms, 26 bands): from 35 s (608 irreducible k-points) to 81 s (1,196 irreducible k-points) on 4 vCPUs (AMD EPYC), summing to 3.1 min.", "Together these used 5.8 vCPU-hours."]}}